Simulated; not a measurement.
{"formula": "NaLa2WO6", "space_group": "P2_1/c", "property": "altermagnetism and spin splitting", "method": {"name": "r²SCAN+U (U = 3 eV on W)", "program": "dft", "known_error": "Its classing of a given order agreed with a second analysis for all 137 antiferromagnets in our tests, and r²SCAN overstated the largest splitting by 40% in the one metal that we set against photoemission (Yang et al., arXiv:2405.12575)."}, "notes": ["These values belong to the calculated collinear order, which may well not be the real one, and another order would have others.", "The remaining notes are on the crystal's structure and ground state.", "The gap in r²SCAN+U may be too narrow, but a U on Mo or W can also open a gap in a crystal that is really a metal.", "The magnetic orders were compared without spin–orbit coupling, which is strong on W, and can change which is lowest.", "r²SCAN+U can choose the wrong magnetic order, or give one to a crystal that really has none.", "A U can give moments to a compound with one d electron that really has none, as it does the metal SrVO₃, and VO₂, whose ions really pair."], "caution": "Some of these results are doubtful; see the notes after them.", "values": {"is_altermagnet": true, "largest_spin_moment_within_a_sphere_μB": 0.42, "wave_type": "d", "mean_splitting_in_the_top_1_eV_of_filled_states_eV": 0.007, "mean_splitting_in_the_bottom_1_eV_of_empty_states_eV": 0.012, "largest_splitting_in_those_filled_states_eV": 0.027, "is_clearly_below_other_sorts_of_order": false, "best_other_order_less_best_altermagnet_meV_per_magnetic_atom": 0.2}, "structure": {"cell": {"a": 5.694, "b": 5.898, "c": 9.885, "beta": 124.67}, "sites": [["Na", "2a", 0, 0, 0], ["La", "4e", 0.2341, 0.0644, 0.7476], ["W", "2d", 0.5, 0, 0.5], ["O", "4e", 0.1652, 0.1697, 0.453], ["O", "4e", 0.2594, 0.7221, 0.4312], ["O", "4e", 0.3822, 0.0395, 0.2691]], "relaxed_in": "r²SCAN+U (U = 3 eV on W)", "starting_structure": "a calculated one from the Alexandria database"}, "ground_state": {"method": "r²SCAN+U", "program": "dft", "energy_above_hull_meV_per_atom": 8, "magnetic_order": "antiferromagnetic", "kind_of_order_is_decided_in_this_method": false}, "notes_on_the_results": {"notes": ["In the calculated order, spins are parallel out to 5.69 Å, and opposed in all of the W–W pairs at 5.76 Å and in all at 5.79 Å. The real crystal's pattern can be another.", "It is an altermagnet, of d-wave type. No translation or inversion takes one spin's atoms to the other's, but a twofold screw rotation does. So the two spins' bands are split, with a sign that changes across two surfaces through Γ. Of the orders that were searched, the best that isn't an altermagnet lies within 0.5 meV per W of it, which is too close to rank. That compares the best order of each sort on the structure and k-points of the search's rougher runs, and so leaves out what each gains by relaxing. An order that alternates from cell to cell is no altermagnet. For each of the 7 distinct ways to double the cell, the one that is most like this order was also run, with no atom moved from this order's own relaxed structure. The lowest of those, which alternates across the (001) planes, lies within 0.5 meV per W of it, which is too close to rank. The energy that is given for the best other order counts the lowest of the doubled cells too.", "The splittings leave out spin–orbit coupling, and are between each band and the same band of the other spin at its k-point. A mean splitting is over a mesh of 251 k-points that is skewed to keep off the planes where symmetry allows no splitting. The largest splitting found in the top 1 eV of the filled states is 0.027 eV, between −0.03 and −0.01 eV from the valence top, at a point near k = (0.31, 0.17, −0.56). Bands are paired in order of energy, which understates a splitting where they cross. Here k is in the reciprocal axes of the conventional cell. Spin–orbit coupling can quench or turn the moments of W, so the real order is unsure.", "The remaining notes are on the crystal's structure and ground state.", "The lowest calculated mixture of competing phases rests on the fitted energy of W, with which that metal's compounds are usually off by 0.1 eV for each of its atoms, and seldom by over 0.3. Alloys and other metal-rich compounds of W are left out in r²SCAN+U, and one of them might lower the mixture.", "The magnetic order is undecided, since the lowest states are too close to rank with confidence.", "The gap depends on the order: in r²SCAN+U and on the same k-points, another state, with a net moment of 1.0 μB per formula unit, has a gap that is 0.26 eV narrower."]}, "run_times": {"this_property": ["r²SCAN+U single point with band energies (20 atoms, 150 k-points, bands at 125 k-points, spin-polarised): 88 s on 16 vCPUs (Intel Xeon).", "r²SCAN+U single point, 8 runs (spin-polarised): from 32 s to 72 s (both of those: 40 atoms, 48 k-points) on 16 vCPUs (Intel Xeon), summing to 6.3 min.", "Together these used 2.1 vCPU-hours."]}}